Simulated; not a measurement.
{"material": "amorphous Ge₂₁P₆Se₆₅S₈", "family": "infrared chalcogenide glasses", "design": {"base": "Se", "second": "P", "second_percent": 6, "third": "Ge", "third_percent": 21, "fourth": "S", "fourth_percent": 8}, "nominal_atomic_percent": {"Ge": 21.0, "P": 6.0, "S": 8.0, "Se": 65.0}, "method": "A learned potential (a NEP) cooled 6 melts of about 100 atoms (starting temperature 1200 K) at 0.7 K/ps, under 0.3 GPa, and another, PET-MAD, annealed them. r²SCAN+rVV10 then relaxed each glass's atoms and volume at 0 K. The melts were cooled under a load, which was chosen to bring six trial glasses near their measured densities. So fast a quench leaves more disorder than a real glass has, and the composition may really crystallise or unmix. VASP then calculated the cells in r²SCAN+rVV10 at one k-point, without spin. A cell counts as relaxed if no force is over 0.15 eV/Å. A learned potential proposes how the ions follow a strain or a field, and directions in which it slides are pinned. That can leave one cell's modulus a fifth too high. The moduli are Voigt's averages, an upper bound. Neighbours are counted within 0.4 Å of the sum of their covalent radii but not across four-membered rings, and their means are over the atoms. The mean bond length averages each kind of bond's median. The formation energy is from the elements' crystals and molecules, whose runs had their own cutoff and k-meshes, with no correction. The electrons' responses are plain r²SCAN's. The spectrum is of independent electrons on a finer mesh, with the empty bands raised by HSE06's shift. Tauc's line is fitted where α is 100,000 to 400,000 per cm. The index is at 1550 nm, from that spectrum alone. The index leaves out the defects' absorption, below the Tauc gap or under 0.25 eV in r²SCAN. A nearly gapless cell's index can be a fifth from the others'.", "check_against_measurements": {"summary": "Against measurements on chalcogenide films and glasses, this method's mean error, and its root-mean-square error in a change, were: density 3% low and 4% (32 cases, and 1 with no value); Young's modulus 14% low and 20% (32 cases); index 7% high and 11% (18 cases); dielectric constant κ 4% high and 24% (8 cases, and 2 with no value); Tauc gap 22% low and 29% (27 cases). Over amorphous materials of all sorts, they were 1% high and 2% for 50 bond lengths, and 1% high and 13% for 53 coordination numbers. Between like materials the Tauc gap did no better than predicting no change. There were too few cases to judge dielectric constant κ. No formation energy or thermal conductivity was compared.", "properties": {"density": {"bar": "met", "least_change_taken_as_resolved": "10%"}, "Young's modulus": {"bar": "missed, with an error in a change of 20%, against a bar of 13% and 44% for predicting no change", "least_change_taken_as_resolved": "22%"}, "refractive index": {"bar": "missed, with an error in a change of 11%, against a bar of 3.5% and 22% for predicting no change", "least_change_taken_as_resolved": "13%"}, "mean bond length": {"bar": "missed, with an error in a change of 2.7% among films, against a bar of 2% and 22% for predicting no change", "least_change_taken_as_resolved": "4%"}, "mean coordination number": {"bar": "missed, with an error in a change of 13% (15% among films), against a bar of 10% and 69% for predicting no change", "least_change_taken_as_resolved": "17%"}}, "failed": {"Tauc gap, between like materials": "an error in a change of 29%, against a bar of 9% and 24% for predicting no change"}}, "remarks": ["Tauc's line is fitted to the cells' mean r²SCAN spectrum of independent electrons, raised by that much, where α is 100,000 to 400,000 cm⁻¹."], "density_g_per_cm3": {"mean": 3.926, "standard_error": 0.042, "cells": 6}, "youngs_modulus_gpa": {"mean": 14.103, "standard_error": 0.969, "cells": 6}, "refractive_index": {"mean": 2.426, "standard_error": 0.036, "cells": 4}, "static_dielectric_constant": {"mean": 7.609, "standard_error": 0.327, "cells": 4}, "tauc_gap_ev": {"mean": 1.786, "standard_error": 0.082, "cells": 4}, "mean_coordination": {"mean": 2.483, "standard_error": 0.003, "cells": 6}, "mean_bond_length_angstrom": {"mean": 2.345, "standard_error": 0.001, "cells": 6}, "formation_energy_ev_per_atom": {"mean": -0.13, "standard_error": 0.003, "cells": 6}, "reuss_lower_bound_on_youngs_modulus_gpa": 12.011, "neighbours": {"Ge": {"S": {"number": 0.556, "median_distance_angstrom": 2.248}, "Se": {"number": 3.444, "median_distance_angstrom": 2.38}}, "P": {"P": {"number": 0.056, "median_distance_angstrom": 2.235}, "S": {"number": 0.444, "median_distance_angstrom": 2.126}, "Se": {"number": 2.667, "median_distance_angstrom": 2.295}}, "S": {"Ge": {"number": 1.458, "median_distance_angstrom": 2.248}, "P": {"number": 0.333, "median_distance_angstrom": 2.126}, "Se": {"number": 0.167, "median_distance_angstrom": 2.205}}, "Se": {"Ge": {"number": 1.113, "median_distance_angstrom": 2.38}, "P": {"number": 0.246, "median_distance_angstrom": 2.295}, "S": {"number": 0.021, "median_distance_angstrom": 2.205}, "Se": {"number": 0.615, "median_distance_angstrom": 2.355}}}, "spectrum": {"note": "Near and below the gap it includes the defect states that so fast a quench leaves.", "photon_energy_ev": [0.8, 1.3, 1.8, 2.3, 2.8, 3.3, 3.8, 4.3, 4.8], "epsilon_2": [0.0, 0.0, 0.087, 0.846, 3.005, 4.951, 5.676, 5.715, 5.735]}, "notes_on_the_results": {"remarks": ["HSE06's highest filled and lowest empty levels at Γ, which may be a defect's, lie 1.47, 2.07, 1.89, 2.15 eV apart in the cells. It puts the six levels on each side of the gap 0.63 eV further apart, on average, than r²SCAN does.", "The cells' own indices are 2.483, 2.370, 2.493, 2.354, and those cells' mean density is 3.915 g/cm³."]}, "run_times": ["melt and quench on a learned NEP in LAMMPS, and an anneal on PET-MAD-S 1.6, 6 runs (100 atoms): 684 to 1,168 s each on 4 vCPUs (AMD EPYC, Intel Xeon).", "r²SCAN+rVV10 relaxation in VASP, 6 runs (100 atoms): 493 to 1,595 s each on 16 vCPUs (AMD EPYC).", "r²SCAN response to a field in VASP, 4 runs (100 atoms): 2,105 to 3,087 s each on 16 vCPUs (AMD EPYC).", "r²SCAN+rVV10 force constants in VASP, 4 runs (100 atoms): 532 to 902 s each on 16 vCPUs (AMD EPYC, Intel Xeon).", "r²SCAN+rVV10 elastic constants in VASP, 6 runs (100 atoms): 1,156 to 1,594 s each on 16 vCPUs (AMD EPYC, Intel Xeon).", "HSE06 levels in VASP, 4 runs (100 atoms): 167 to 340 s each on 16 vCPUs (AMD EPYC, Intel Xeon).", "r²SCAN optical spectrum in VASP, 4 runs (100 atoms): 565 to 1,070 s each on 16 vCPUs (AMD EPYC, Intel Xeon)."]}